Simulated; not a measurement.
{"formula": "K3Th2NpN6", "space_group": "C2/m", "property": "refractive index and optical absorption", "method": {"name": "r²SCAN with spin–orbit coupling, by independent particles, with the shift that would give HSE06's gap without the coupling, and without excitons, local fields or phonons", "program": "dft", "known_error": "In our tests it missed 15 measured gaps of compounds of Tl, Pb or Bi by 0.4 eV on average, mostly too low, and eight refractive indices were 4% too high."}, "notes": ["Each transition is smeared by 0.1 eV, which limits how well an onset is placed.", "The remaining notes are on the crystal's structure and ground state.", "With spin–orbit coupling a gap in r²SCAN is usually too narrow, so it needn't be nearer the real one than the gap without."], "caution": "Some of these results are doubtful; see the notes after them.", "values": {"refractive_index_at_long_wavelengths": 2.42, "electronic_permittivity": 5.88, "refractive_index_at_589_nm": 2.71, "refractive_index_at_589_nm_by_polarisation": {"perpendicular to the ab plane": 2.23, "along a": 2.92, "along b": 2.93}, "birefringence_at_long_wavelengths": 0.453, "birefringence_at_589_nm": 0.696, "abbe_number": null, "onset_of_direct_absorption_at_1_per_μm_eV": 2.01, "onset_above_band_gap_eV": 0.05, "onset_of_direct_absorption_at_10_per_μm_eV": 2.91, "direct_absorption_at_589_nm_per_μm": 3.0, "efficiency_of_an_ideal_solar_cell_0.5_μm_thick_by_direct_absorption_percent": 21.0}, "structure": {"cell": {"a": 6.278, "b": 10.882, "c": 6.748, "beta": 107.99}, "sites": [["K", "2a", 0, 0, 0], ["K", "4g", 0, 0.3393, 0], ["Th", "4h", 0, 0.1668, 0.5], ["Np", "2d", 0, 0.5, 0.5], ["N", "4i", 0.255, 0, 0.6641], ["N", "8j", 0.2041, 0.3505, 0.6652]], "relaxed_in": "r²SCAN", "starting_structure": "a calculated one from the Alexandria database"}, "ground_state": {"method": "r²SCAN", "program": "dft", "energy_above_hull_meV_per_atom": 38, "magnetic_order": "none"}, "notes_on_the_results": {"notes": ["Every transition is moved up by 1.35 eV, which without the coupling would make the least direct gap 2.17 eV, as in HSE06. The coupling narrows r²SCAN's least direct gap by 0.17 eV, to 0.66 eV, which the shift makes 2.01 eV. It narrows r²SCAN's band gap by 0.16 eV, and the same change turns the 2.12 eV in HSE06 into 1.96 eV.", "The absorption at 589 nm is rough: near that height above the edge, a sum on this k-mesh without the coupling is up to 30% off the converged absorption. The absorption that is given below without the coupling is the converged one.", "Some polarisation reaches 1 per μm at 2.01 eV, and at 2.47 eV all of them do, a spread of 0.47 eV. The first polarisation lies along b and the last perpendicular to the ab plane, 90° apart.", "Up to 9 eV, the mean ε₂, smoothed by 0.1 eV, has peaks of 4.3 at 3.9 eV and 6.2 at 5.5 eV.", "Light of 589 nm lies above the direct gap, so the index there is the real part of a complex one, which we haven't tested and which can change fast with the wavelength. The mean index rises by 0.0158 from 656 to 486 nm, for an Abbe number of 108.2, which doesn't count, since the crystal absorbs at or near those wavelengths.", "Sunlight (AM1.5G) offers 15.5 mA/cm² above the band gap of 1.96 eV, of which a film 500 nm thick on a mirror, with no reflection at its front, absorbs 13.8. With only the radiative loss of a perfect absorber with that gap, a film's efficiency would be 21.0%. That is as uncertain as the absorption near the edge.", "Without the coupling, by the same functional and shift, absorption would reach 1 per μm at 2.58 eV, which is 0.46 eV above its band gap of 2.12 eV; the spread between polarisations would be 0.19 eV; the index at 589 nm would be 2.59; a film's efficiency would be 9.3%.", "With an empty 5f shell, the real absorption can begin far under HSE06's gap. UO₃'s begins about 1 eV under it (Wei et al., Chem. Sci. 16, 6744, 2025), and uranyl salts absorb from 2.5 eV (Skrodzki et al., Sci. Rep. 8, 11629, 2018), though our HSE06 gives UO₂F₂ a gap of 5.0 eV. The shift exceeds the unshifted direct gap with the coupling, so the strength of the absorption near the edge is uncertain. r²SCAN misplaces the f levels of Np, so the transitions from or to them are unreliable.", "HSE06's own gap with the coupling is 1.85 eV, where this spectrum takes 1.96.", "The remaining notes are on the crystal's structure and ground state.", "At its size, the gap in r²SCAN is typically 20 to 40% too narrow, by our tests, and can be under half the real one."]}, "run_times": {"this_property": ["r²SCAN single point (12 atoms, 45 k-points): 18 s on 4 vCPUs (Intel Xeon).", "HSE06 single point with band energies (12 atoms, 80 k-points, bands at 3 k-points): 2.7 min on 16 vCPUs (Intel Xeon).", "r²SCAN+SOC single point with band energies (12 atoms, 80 k-points, with a search for the band edges over many further k-points): 3.3 min on 16 vCPUs (Intel Xeon).", "r²SCAN+SOC ground state and band symmetries (12 atoms, 4×4×4 k-mesh): 68 s on 16 vCPUs (Intel Xeon).", "r²SCAN+SOC single point with independent-particle optics (12 atoms, 240 k-points, 1,920-point k-mesh for the optics, 160 empty bands): 32 min on 32 vCPUs (Intel Xeon).", "r²SCAN single point with independent-particle optics (12 atoms, 240 k-points, 1,920-point k-mesh for the optics, 80 empty bands): 5.8 min on 16 vCPUs (Intel Xeon).", "r²SCAN single point with independent-particle optics (12 atoms, 160 k-points, 80 empty bands, k·p interpolation between the k-points): 15 min on 4 vCPUs (Intel Xeon).", "Together these used 22 vCPU-hours."]}}